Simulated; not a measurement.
{"formula": "Lu6UO12", "space_group": "R-3", "property": "large polarons", "method": {"name": "r²SCAN, by Fröhlich's model and Feynman's solution of it, from the band masses, the Born charges and the vibrations at Γ", "program": "dft", "known_error": "In our tests on six simple semiconductors and halides, the electrons' coupling lay within 20% of the value that follows from measurements in five (listed by Devreese, arXiv:cond-mat/0004497) and was half of it in CuCl (whose measured phonon we took from memory), and holes, edges of d or f bands and compounds of Pb, Bi or Po weren't tested."}, "notes": ["Spin–orbit coupling is left out. Where an edge is made of the levels of U, other than s levels, it can change that carrier's mass severalfold, and the other values change with the mass.", "Masses are in electron masses, at the polar phonons' energy from each band edge, and α is the Fröhlich coupling. The model leaves out short-range forces, which can trap a carrier whatever its α.", "Here k is in the reciprocal vectors of the cell that is given.", "The remaining notes are on the crystal's structure and ground state.", "Where empty 5f levels set the gap, that in r²SCAN can be far narrower than a hybrid functional's, and we haven't tested it against measurement.", "With spin–orbit coupling a gap in r²SCAN is usually too narrow, so it needn't be nearer the real one than the gap without."], "structure": {"cell": {"a": 9.786, "c": 9.169}, "sites": [["Lu", "18f", 0.0348, 0.2495, 0.6399], ["U", "3a", 0, 0, 0], ["O", "18f", 0.0281, 0.2178, 0.3955], ["O", "18f", 0.0312, 0.1966, 0.884]], "relaxed_in": "r²SCAN", "starting_structure": "a calculated one from the Materials Project"}, "values": {"electron_frohlich_coupling": 11.5, "electron_polaron_binding_meV": null, "electron_polaron_mass_m_e": null, "hole_frohlich_coupling": 5.01, "hole_polaron_binding_meV": 342, "hole_polaron_mass_m_e": null, "mean_longitudinal_polar_phonon_meV": 63}, "ground_state": {"method": "r²SCAN", "program": "dft", "energy_above_hull_meV_per_atom": 0, "magnetic_order": "none"}, "notes_on_the_results": {"notes": ["ε∞ is 4.32 and ε₀ is 15.4, and 1/ε∞ − 1/ε₀, as a mean over directions, is 0.166. The longitudinal polar modes that screen most lie between 31 and 83 meV.", "Electrons, at the zone-boundary point k = (0, 1, 0.5): the conductivity mass is 68, and α uses ⟨√m⟩² = 21. Summed over the polar modes, α is 11.46, and with a mean phonon of 63 meV the length √(ħ/2mω) is 1.7 Å. The polaron is bound by 1060 meV, and its mass is 15000. The polaron's binding and mass count as no value, since so strongly coupled a carrier may well trap itself and hop, which a large polaron's model doesn't describe. Many carriers would lie further from the edge than the band was followed, so the conductivity mass and the polaron's mass are rough.", "Holes, at a point near k = (0.53, 0.27, 0.17): the conductivity mass is 3.8, and α uses ⟨√m⟩² = 4.0. Summed over the polar modes, α is 5.01, and with a mean phonon of 63 meV the length √(ħ/2mω) is 3.9 Å. The polaron is bound by 342 meV, and its mass is 25. With the band's anisotropy, the coupling adds to the polaron's mass, to first order, as α = 6.54 would in a round band. By direction and band, the masses run from about 1.7 to 39 or more, so one mass stands for them only roughly. The polaron's mass counts as no value, since at so strong a coupling it rises steeply with any error in α, and the carrier may trap itself.", "Each band within 0.12 eV of an edge is calculated out to 0.4 Å⁻¹ from it, and interpolated smoothly between the calculated directions. The conductivity mass is from the carriers' mean squared speed in those bands, by Boltzmann's weights. Their kT is set to two fifths of the phonons' energy, so that a parabolic band's current would be carried at that energy.", "For the coupling and the range of masses, a band is taken as a parabola in each direction, which understates α and the polaron's mass where it flattens further out. Where it doesn't reach the phonons' energy, the parabola is fitted where it comes nearest to that, and is rough. In the coupling, a split-off band counts by its Boltzmann factor at 300 K, or is left out if it's over 0.04 eV away and flat in some direction. A polaron's mass is the conductivity mass times the factor that Feynman's whole solution gives for the ellipsoid that best fits its band."]}, "run_times": {"this_property": ["r²SCAN DFPT Γ-point phonons, permittivity and Born charges with their ground state (19 atoms, 81 k-points, 200-point k-mesh for the field's response in a reduced basis): 3.6 min on one H100 GPU.", "r²SCAN single point with band energies, 2 runs (19 atoms, 54 k-points): 19 s (bands at 77 k-points) and 31 s (bands at 393 k-points) on 16 vCPUs (AMD EPYC).", "r²SCAN single point with band energies (19 atoms, 54 k-points, bands at 1 k-point): 10 s on 4 vCPUs (AMD EPYC).", "Together these used 14 vCPU-minutes and 3.6 min of an H100."]}}